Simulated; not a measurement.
{"formula": "Sr2ZnRuO6", "space_group": "I4/m", "property": "band gap", "method": {"name": "HSE06, without phonons or spin–orbit coupling", "program": "dft", "known_error": "In our one test on a magnet of a 4d or 5d metal HSE06's gap was about 2 eV wider than the measured one, and in 44 magnetic insulators of 3d metals it missed by 0.7 eV on average."}, "notes": ["Coordinates of k are in the reciprocal axes of the conventional cell.", "The remaining notes are on the crystal's structure and ground state.", "Without a U, r²SCAN can turn an insulating oxide or halide with moments into a metal.", "r²SCAN can give a metal moments that are too large, or that the real one lacks, and can choose the wrong order."], "caution": "Some of these results are doubtful; see the notes after them.", "values": {"band_gap_eV": 0.48, "gap_type": "direct", "valence_top_at": "zone-boundary point k = (0, 0, 1)", "conduction_bottom_at": "zone-boundary point k = (0, 0, 1)", "least_direct_gap_eV": 0.48}, "structure": {"cell": {"a": 5.52, "c": 8.015}, "sites": [["Sr", "4d", 0, 0.5, 0.25], ["Zn", "2a", 0, 0, 0], ["Ru", "2b", 0, 0, 0.5], ["O", "4e", 0, 0, 0.2596], ["O", "8h", 0.219, 0.2988, 0]], "relaxed_in": "r²SCAN", "starting_structure": "a calculated one from the Open Quantum Materials Database"}, "ground_state": {"method": "r²SCAN", "program": "dft", "energy_above_hull_meV_per_atom": 10, "band_gap_eV": 0.0, "magnetic_order": "ferromagnetic"}, "notes_on_the_results": {"notes": ["Both edges belong to the majority spin.", "HSE06 can hold up moments and open a false gap in a compound of a 4d or 5d metal that is really a metal, as many ruthenates and molybdates are.", "The remaining notes are on the crystal's structure and ground state.", "The Ru ions lie on a symmetry axis and, by a rough count from the net moment, may have their d level partly filled. Uniform strains that split it led to no clearly lower state, but no run started from a Jahn–Teller distortion that alternates from ion to ion. So r²SCAN could have missed a gap that needs such a distortion, or an order of the orbitals or charges.", "The ground state leaves out spin–orbit coupling, which is strong on Ru, and can change or remove the moments, and with them the order and any gap."]}, "run_times": {"this_property": ["HSE06 single point with band energies, 3 runs (10 atoms, 5×5×5 k-mesh, spin-polarised): from 30 s (bands at 3 k-points) to 35 s (bands at 8 k-points) on 16 vCPUs (AMD EPYC), summing to 97 s.", "PBEsol+U single point, 6 runs (10 atoms, 3×3×3 k-mesh, spin-polarised): 5 to 7 s each on 4 vCPUs (AMD EPYC), summing to 36 s.", "PBEsol+U search for the lowest filling of the orbitals (10 atoms, 3×3×3 k-mesh, spin-polarised, light settings): 30 s on 4 vCPUs (AMD EPYC).", "Together these used 30 vCPU-minutes."]}}